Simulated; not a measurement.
{"formula": "Li3RhO4", "space_group": "C2/m", "property": "relaxed structure and formation energy", "method": {"name": "r²SCAN", "program": "dft", "known_error": "On oxides and halides in our tests, it missed measured formation enthalpies by 0.07 eV per atom and volumes by 1% on average. Its competing phases and elements may have used any of our builds. Put on one zero, their energies agreed within 0.13 meV per atom in nine of ten, but about one magnetic run in fifty ended in another state."}, "notes": ["A learned potential took the relaxation's first steps, and DFT finished it. No distortion of lower symmetry was looked for, except any that an order of spins or orbitals brings, so the crystal may be unstable against one.", "The hull is built from a list of measured and predicted phases of these elements, in the same method. Most of those were relaxed by a learned potential and then loosely by DFT, which in a few left the potential's cell as it was.", "In our tests the cohesive energies of 22 transition metals missed by 0.4 eV per atom on average, and a compound carries its elements' errors in proportion.", "A label such as Li1 counts that element's sites, in the structure's order.", "The formation energy is relative to bcc Li, fcc Rh and O₂ molecules.", "Our list of phases has no other structure of this formula, so none was compared.", "Its gap is called direct or indirect in the zone of the magnetic cell, which is twice as large as the crystal's primitive cell and folds its bands.", "The calculation leaves out spin–orbit coupling, which is strong on Rh, and can change or remove the moments, and with them the order and any gap.", "r²SCAN can choose the wrong magnetic order, or give one to a crystal that really has none."], "caution": "Some of these results are doubtful; see the notes after them.", "values": {"formation_energy_eV_per_atom": -1.613, "energy_above_hull_meV_per_atom": 0, "cohesive_energy_eV_per_atom": 4.3, "band_gap_eV": 0.79, "gap_is_direct": false, "least_direct_gap_eV": 0.91, "density_g_per_cm3": 4.44, "volume_Å3_per_atom": 8.77, "magnetic_order": "antiferromagnetic", "kind_of_order_is_decided_in_this_method": true, "net_moment_μB_per_formula_unit": 0.0, "dimensions_of_bonding": 3, "is_polar": false, "nearest_neighbours_Å": {"Rh–O": 1.88, "Li–O": 2.0}, "neighbours": {"Li1": "6 O (2 at 2.00 and 4 at 2.11 Å) [LiO₆ octahedron, angles 84 to 96°]", "Li2": "6 O at 2.03 to 2.21 Å [LiO₆ octahedron, angles 84 to 95°]", "Rh": "6 O (2 at 1.88 and 4 at 2.01 Å) [RhO₆ octahedron, angles 84 to 96°]", "O1": "4 Li (1 at 2.00, 1 at 2.04 and 2 at 2.21 Å) and 2 Rh at 2.01 Å", "O2": "1 Rh at 1.88 Å and 5 Li (1 at 2.03, 2 at 2.08 and 2 at 2.11 Å)"}, "shortest_distances_of_other_pairs_Å": {"Li–Li": 2.79, "Li–Rh": 2.9, "Rh–Rh": 2.99}, "lowest_mixture_of_other_formulas": [{"formula": "Li2RhO3", "space_group": "C2/m", "share_of_atoms": 0.75, "formation_energy_eV_per_atom": -1.586, "structure_is_from": "the Materials Project"}, {"formula": "Li2O2", "space_group": "P6_3/mmc", "share_of_atoms": 0.25, "formation_energy_eV_per_atom": -1.528, "structure_is_from": "the Materials Project"}], "energy_above_that_mixture_meV_per_atom": -41}, "structure": {"cell": {"a": 9.658, "b": 2.994, "c": 4.97, "beta": 102.58}, "sites": [["Li", "2a", 0, 0, 0], ["Li", "4i", 0.2521, 0, 0.7645], ["Rh", "2d", 0, 0.5, 0.5], ["O", "4i", 0.1145, 0, 0.3883], ["O", "4i", 0.3807, 0, 0.1458]], "relaxed_in": "r²SCAN", "before_relaxation": {"source": "a calculated one from the Open Quantum Materials Database", "space_group": "C2/m", "cell": {"a": 9.59, "b": 3.011, "c": 4.975, "beta": 101.8}, "sites": [["Li", "2a", 0, 0, 0], ["Li", "4i", 0.2523, 0, 0.7649], ["Rh", "2d", 0, 0.5, 0.5], ["O", "4i", 0.1173, 0, 0.3869], ["O", "4i", 0.3801, 0, 0.142]]}}, "notes_on_the_results": {"notes": ["Through its 6 O, Li1 shares edges with 8 Li and 4 Rh, and corners with 6 Li (Li–O–Li 172 to 173°). Through its 6 O, Li2 shares edges with 9 Li and 3 Rh, and corners with 3 Li (Li–O–Li 172 to 173°) and 3 Rh. Through its 6 O, Rh shares edges with 10 Li and 2 Rh, and corners with 6 Li.", "The relaxed crystal is itself among the listed phases, one from OQMD.", "Without a U, the gap in r²SCAN of a compound with moments on an open d shell can be several times too narrow."]}, "run_times": {"relaxation_and_ground_state": ["The learned potential PET-MAD, first guess at the structure, which DFT may not use (8 atoms): 12 s on 4 vCPUs (Intel Xeon).", "r²SCAN single point, 10 runs: from 7 s (8 atoms, 270 k-points, light settings) to 15 s (16 atoms, 120 k-points, spin-polarised, light settings) on 4 vCPUs (Intel Xeon), summing to 2.0 min.", "r²SCAN single point, 8 runs (spin-polarised): from 7 s (8 atoms, 640 k-points) to 15 s (8 atoms, 588 k-points) on 16 vCPUs, summing to 80 s.", "r²SCAN relaxation, 2 runs (spin-polarised): 8 s (8 atoms, 270 k-points, 7 steps) and 8 s (16 atoms, 324 k-points, 5 steps) on 16 vCPUs (AMD EPYC).", "r²SCAN single point with band energies, 2 runs (16 atoms, 324 k-points, spin-polarised): 6 s (bands at 59 k-points) and 18 s (bands at 263 k-points) on 16 vCPUs.", "Together these used 41 vCPU-minutes."]}}